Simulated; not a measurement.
{"material": "amorphous SiO₂/largely crystalline HfO₂ with an oxide layer of 75% Nb and 25% Ta", "family": "dipole layers between amorphous silica and largely crystalline hafnia", "design": {"dopant": "Ta", "codopant": "Nb", "share": 75}, "added_cations_1e14_per_cm2": {"Nb": 5.44, "Ta": 1.81}, "method": "Learned potentials made this structure. NEP89 quenched the two films, and PET-MAD relaxed them, and then, with every mass set to 25 u, melted the middle of the stack at 5000 K, held it at 3200 K for 4.5 ps, cooled it to 1400 K in 9 ps and then to 100 K, and relaxed it. r²SCAN at 500 eV (PAW, Γ point, dipole correction) then relaxed it for up to 12 steps, towards 0.12 eV/Å. Atoms tagged 0 stayed where the potentials put them, and those tagged 2 moved as one body. The undoped stacks' and crystalline oxides' values were calculated beforehand in the DFT code, with the same PAW files. A threshold shift is the vacuum step of a blank, which is the same stack with a layer of HfO₂, less this stack's.", "check_against_measurements": "This method missed its check: for six elements, differences between mean shifts were 0.32 V off, where 0.25 was allowed and predicting no change gives 0.44. That supports a large change's direction, and not its size. The other quantities are unchecked. No measured shift was compared for Nb.", "limits": "There is no silicon channel, gate metal or fixed charge, and the layer was put at the interface by hand. The potentials have no explicit long-range electrostatics. PET-MAD's energies favour large dipoles more than r²SCAN's do, so it probably exaggerates differences between layers. The slab's free faces can set its gap. The melt's height is fixed by an assumed volume for each oxide, which the added thickness mostly repeats.", "note": "This is one small glass. Its step scatters from glass to glass by 0.6 to 1.2 V, depending on the layer, so only the mean of many is a prediction. A state's shares are as the DFT code divides it among the atoms, and another division would give other shares.", "zero_of_the_shifts": "The blank only adds HfO₂ to HfO₂, which should shift nothing, yet its vacuum step lies 0.26 ± 0.05 V from that of the stack with no layer, for an unknown cause. So the zero of these shifts is unsure by about that much, and those from the blank were mostly more negative than the measured ones.", "threshold_shift_of_all_cells_V": {"mean": -0.292, "standard_error": 0.065, "cells": 128, "mean_from_the_stack_with_no_layer": -0.027}, "r2SCAN": {"vacuum_step_hafnia_less_silica_eV": 0.066, "slab_gap_eV": 2.416, "highest_filled_state_shares": {"Si": 0.0, "O": 0.94, "Hf": 0.05, "Nb": 0.01, "Ta": 0.0}, "lowest_empty_state_shares": {"Si": 0.03, "O": 0.35, "Hf": 0.0, "Nb": 0.62, "Ta": 0.0}, "threshold_shift_V": -0.917, "largest_force_left_eV_per_angstrom": 0.102, "dopants": {"Nb": {"effective_coordination_number": 4.36, "oxygen_bond_angstrom": 1.899, "share_of_its_oxygens_on_Si": 0.36, "share_of_its_oxygens_on_Hf": 0.32}, "Ta": {"effective_coordination_number": 5.31, "oxygen_bond_angstrom": 1.957, "share_of_its_oxygens_on_Si": 0.0, "share_of_its_oxygens_on_Hf": 0.6}}, "Si_O_Si_bridges": 43, "oxygens_on_one_Si": 10, "O_O_bonds": 0}, "structure_from_the_learned_potentials": {"cell_angstrom": [10.5, 10.5, 30.0], "elements": "Si O Si O O O O O O Si O O O O Si Si O Si O Si O O O O Si O Si Si O O Si O O Si Si Si O O O Si O Si O O O Si Si Si Si O O O O O O O O O O O Si Si O O Si O O Si O O O O O O O Hf Hf O O Hf O O O Hf O O Hf O Hf O O Hf O Hf O O Hf Hf O O Hf O O Hf O O O O Hf Hf Hf O O O O O Hf O Hf O O O O O O O O Hf Hf O O O Hf Hf Hf O O O O O O Hf Hf O O O O Nb O O Nb O Ta O Nb O O O O O O O O O Nb Nb O O Ta O Nb O", "tags": "0001010000110101000111100111100111110110010100100001100100011101111000111121211111212121212121111122121121212222111221222221121112212212122212221111111111111111111111111111", "positions_angstrom": [[9.522, 5.212, 6.6], [1.116, 10.161, 7.81], [8.882, 2.516, 6.593], [2.654, 9.202, 11.764], [2.77, 6.05, 5.767], [10.373, 2.682, 12.117], [8.828, 3.955, 5.816], [6.67, 3.954, 9.166], [2.35, 8.626, 5.885], [1.227, 9.735, 6.22], [9.668, 8.2, 12.494], [7.964, 3.792, 12.657], [7.623, 1.512, 6.326], [4.418, 8.446, 10.103], [9.323, 7.994, 6.539], [3.476, 4.48, 9.314], [2.025, 3.406, 5.505], [4.542, 7.228, 9.05], [2.175, 1.933, 7.555], [3.7, 9.805, 10.67], [7.086, 10.1, 10.82], [0.842, 1.521, 9.932], [1.197, 3.561, 16.315], [5.944, 7.46, 8.231], [6.15, 8.318, 6.851], [4.735, 0.146, 11.6], [8.276, 7.406, 12.187], [9.703, 7.8, 9.651], [2.966, 0.204, 9.532], [8.635, 5.38, 7.967], [1.447, 2.0, 6.098], [9.612, 9.352, 10.047], [6.281, 2.114, 11.05], [7.218, 4.992, 13.507], [9.365, 3.91, 11.874], [10.466, 1.296, 11.3], [1.71, 0.561, 5.377], [4.256, 3.135, 9.684], [5.856, 5.797, 13.06], [3.375, 7.465, 6.335], [9.518, 6.581, 5.757], [6.271, 0.652, 11.806], [7.717, 8.217, 6.432], [4.388, 5.772, 9.697], [3.365, 7.484, 7.961], [2.111, 4.739, 6.481], [2.929, 8.28, 13.062], [8.258, 4.146, 8.942], [6.875, 0.624, 7.492], [3.033, 4.495, 7.776], [9.944, 7.774, 8.045], [6.867, 0.844, 13.302], [10.455, 5.11, 12.295], [5.924, 9.937, 6.944], [8.842, 2.826, 8.191], [8.977, 1.215, 10.654], [4.935, 7.755, 5.88], [0.576, 4.932, 6.979], [10.242, 9.147, 5.851], [8.484, 7.118, 10.555], [8.391, 10.405, 9.933], [5.799, 2.655, 9.622], [5.98, 1.523, 8.484], [8.356, 6.139, 13.188], [5.867, 7.345, 13.686], [9.081, 4.266, 10.323], [6.938, 4.434, 14.958], [1.67, 0.915, 8.708], [10.326, 1.927, 6.221], [8.086, 10.448, 8.337], [0.597, 7.111, 10.187], [4.447, 8.085, 13.469], [3.182, 1.017, 19.018], [10.213, 9.642, 19.113], [1.33, 4.733, 24.618], [10.06, 8.058, 20.545], [8.335, 6.178, 23.088], [8.197, 3.796, 20.353], [8.155, 10.054, 17.034], [8.522, 5.476, 18.938], [6.522, 6.026, 19.171], [1.203, 1.192, 20.652], [6.578, 2.343, 22.612], [9.953, 2.657, 20.45], [1.323, 2.29, 24.555], [4.822, 6.4, 20.968], [3.079, 3.586, 24.194], [3.14, 6.378, 19.047], [6.58, 3.593, 24.199], [4.682, 3.663, 20.711], [4.833, 9.984, 24.615], [2.949, 2.512, 20.408], [10.077, 7.585, 22.597], [3.164, 7.764, 20.524], [8.185, 8.988, 20.441], [1.317, 3.745, 20.711], [8.334, 10.493, 19.034], [4.86, 10.317, 19.446], [6.583, 10.312, 22.801], [8.336, 9.99, 24.613], [6.541, 2.519, 20.429], [3.083, 5.057, 22.803], [10.284, 3.986, 18.706], [6.577, 7.633, 20.464], [10.08, 10.312, 22.791], [8.286, 7.042, 17.599], [3.078, 2.336, 22.607], [4.932, 8.933, 20.878], [4.833, 0.927, 23.093], [10.083, 8.839, 24.181], [1.331, 0.924, 23.08], [10.072, 2.339, 22.601], [3.703, 3.481, 15.282], [3.291, 9.101, 18.912], [8.331, 6.52, 20.941], [8.331, 2.297, 24.564], [4.833, 6.175, 23.091], [2.181, 4.61, 10.318], [3.084, 8.838, 24.185], [6.593, 7.591, 22.606], [3.087, 7.584, 22.602], [3.085, 10.308, 22.794], [4.827, 4.736, 24.623], [8.34, 1.243, 20.961], [5.978, 3.405, 18.615], [1.332, 7.542, 24.55], [4.812, 1.172, 20.991], [1.359, 5.291, 19.32], [7.066, 8.312, 16.839], [8.343, 7.547, 24.563], [6.582, 5.063, 22.809], [2.908, 3.906, 18.589], [8.331, 0.931, 23.086], [1.332, 6.17, 23.084], [4.736, 5.049, 19.246], [4.826, 2.293, 24.568], [8.071, 4.256, 17.329], [4.838, 7.543, 24.561], [8.332, 4.741, 24.619], [10.082, 5.057, 22.799], [10.212, 6.572, 19.27], [6.588, 8.84, 24.191], [10.078, 3.587, 24.19], [1.334, 9.984, 24.605], [1.52, 8.908, 17.263], [9.172, 1.921, 15.889], [9.354, 1.711, 18.733], [7.443, 0.66, 15.23], [1.114, 6.006, 17.295], [10.371, 7.818, 15.111], [1.314, 5.89, 11.368], [6.917, 8.143, 12.658], [1.614, 10.177, 18.879], [1.003, 1.043, 17.565], [10.47, 9.295, 13.76], [6.521, 0.946, 19.085], [2.364, 6.78, 12.569], [1.472, 8.98, 20.557], [6.446, 2.016, 16.12], [1.466, 6.467, 21.017], [1.956, 8.85, 14.228], [0.389, 0.155, 12.356], [4.849, 5.022, 17.075], [2.785, 6.288, 15.436], [2.934, 4.542, 16.387], [10.372, 2.477, 17.141], [6.257, 9.865, 15.491], [9.14, 10.209, 14.492], [1.385, 7.423, 16.172], [6.174, 8.789, 18.599], [6.411, 3.819, 16.72], [6.351, 7.307, 15.206]]}, "structure_after_r2SCAN": {"cell_angstrom": [10.5, 10.5, 30.0], "elements": "Si O Si O O O O O O Si O O O O Si Si O Si O Si O O O O Si O Si Si O O Si O O Si Si Si O O O Si O Si O O O Si Si Si Si O O O O O O O O O O O Si Si O O Si O O Si O O O O O O O Hf Hf O O Hf O O O Hf O O Hf O Hf O O Hf O Hf O O Hf Hf O O Hf O O Hf O O O O Hf Hf Hf O O O O O Hf O Hf O O O O O O O O Hf Hf O O O Hf Hf Hf O O O O O O Hf Hf O O O O Nb O O Nb O Ta O Nb O O O O O O O O O Nb Nb O O Ta O Nb O", "tags": "0001010000110101000111100111100111110110010100100001100100011101111000111121211111212121212121111122121121212222111221222221121112212212122212221111111111111111111111111111", "positions_angstrom": [[9.522, 5.212, 6.6], [1.116, 10.161, 7.81], [8.882, 2.516, 6.593], [2.521, 9.23, 11.652], [2.77, 6.05, 5.767], [10.319, 2.748, 12.085], [8.828, 3.955, 5.816], [6.67, 3.954, 9.166], [2.35, 8.626, 5.885], [1.227, 9.735, 6.22], [9.439, 8.33, 12.385], [7.837, 3.846, 12.513], [7.623, 1.512, 6.326], [4.396, 8.441, 10.097], [9.323, 7.994, 6.539], [3.448, 4.486, 9.322], [2.025, 3.406, 5.505], [4.542, 7.228, 9.05], [2.175, 1.933, 7.555], [3.65, 9.797, 10.631], [7.061, 10.136, 10.768], [0.845, 1.548, 9.919], [0.921, 3.671, 16.036], [5.944, 7.46, 8.231], [6.15, 8.318, 6.851], [4.676, 0.134, 11.553], [8.099, 7.48, 12.065], [9.652, 7.829, 9.639], [2.978, 0.211, 9.474], [8.635, 5.38, 7.967], [1.447, 2.0, 6.098], [9.62, 9.388, 10.017], [6.218, 2.127, 11.018], [7.021, 5.045, 13.305], [9.295, 3.963, 11.86], [10.434, 1.361, 11.271], [1.71, 0.561, 5.377], [4.231, 3.136, 9.641], [5.678, 5.859, 12.805], [3.375, 7.465, 6.335], [9.518, 6.581, 5.757], [6.198, 0.661, 11.738], [7.717, 8.217, 6.432], [4.373, 5.771, 9.691], [3.365, 7.484, 7.961], [2.111, 4.739, 6.481], [2.754, 8.332, 12.974], [8.258, 4.146, 8.942], [6.875, 0.624, 7.492], [3.033, 4.495, 7.776], [9.944, 7.774, 8.045], [6.764, 0.906, 13.21], [10.346, 5.168, 12.354], [5.924, 9.937, 6.944], [8.842, 2.826, 8.191], [8.957, 1.27, 10.6], [4.935, 7.755, 5.88], [0.576, 4.932, 6.979], [10.242, 9.147, 5.851], [8.361, 7.18, 10.44], [8.391, 10.433, 9.927], [5.772, 2.67, 9.595], [5.98, 1.523, 8.484], [8.167, 6.201, 13.047], [5.68, 7.383, 13.497], [9.12, 4.326, 10.289], [6.64, 4.455, 14.71], [1.67, 0.915, 8.708], [10.326, 1.927, 6.221], [8.086, 10.448, 8.337], [0.501, 7.081, 10.204], [4.278, 8.155, 13.339], [2.89, 1.191, 18.732], [9.918, 9.794, 18.85], [1.018, 4.924, 24.323], [9.772, 8.21, 20.254], [8.023, 6.368, 22.793], [7.896, 3.955, 20.059], [7.858, 10.184, 16.831], [8.239, 5.64, 18.66], [6.226, 6.182, 18.881], [0.892, 1.359, 20.318], [6.266, 2.533, 22.317], [9.668, 2.847, 20.174], [1.011, 2.48, 24.26], [4.518, 6.586, 20.667], [2.766, 3.776, 23.899], [2.843, 6.546, 18.753], [6.268, 3.783, 23.904], [4.374, 3.857, 20.451], [4.521, 10.174, 24.32], [2.667, 2.689, 20.124], [9.764, 7.776, 22.302], [2.866, 7.944, 20.234], [7.881, 9.149, 20.18], [1.024, 3.918, 20.442], [8.073, 10.676, 18.833], [4.561, 10.486, 19.166], [6.271, 10.503, 22.506], [8.024, 10.18, 24.318], [6.242, 2.677, 20.161], [2.771, 5.247, 22.508], [9.996, 4.154, 18.421], [6.273, 7.802, 20.18], [9.767, 10.502, 22.496], [8.023, 7.193, 17.335], [2.766, 2.526, 22.312], [4.626, 9.12, 20.602], [4.521, 1.117, 22.798], [9.771, 9.029, 23.886], [1.018, 1.114, 22.785], [9.759, 2.53, 22.306], [3.389, 3.645, 14.975], [2.997, 9.273, 18.63], [8.044, 6.69, 20.628], [8.019, 2.488, 24.269], [4.521, 6.365, 22.796], [2.135, 4.59, 10.296], [2.772, 9.028, 23.89], [6.281, 7.781, 22.311], [2.774, 7.774, 22.307], [2.773, 10.499, 22.499], [4.515, 4.926, 24.328], [8.044, 1.417, 20.67], [5.662, 3.539, 18.372], [1.02, 7.732, 24.255], [4.499, 1.362, 20.688], [1.07, 5.451, 19.05], [6.763, 8.426, 16.618], [8.03, 7.737, 24.268], [6.27, 5.253, 22.514], [2.627, 4.05, 18.32], [8.018, 1.121, 22.791], [1.02, 6.36, 22.789], [4.444, 5.226, 18.983], [4.514, 2.483, 24.273], [7.755, 4.385, 17.077], [4.526, 7.733, 24.266], [8.02, 4.931, 24.324], [9.769, 5.247, 22.504], [9.941, 6.735, 18.962], [6.276, 9.03, 23.896], [9.766, 3.777, 23.895], [1.022, 10.174, 24.31], [1.21, 9.026, 17.046], [8.858, 2.081, 15.655], [9.095, 1.876, 18.47], [7.18, 0.744, 15.152], [0.871, 6.072, 17.006], [10.123, 7.873, 14.929], [1.218, 5.84, 11.352], [6.72, 8.198, 12.486], [1.326, 10.356, 18.634], [0.704, 1.169, 17.264], [10.248, 9.386, 13.681], [6.239, 1.084, 18.826], [2.246, 6.811, 12.48], [1.185, 9.167, 20.292], [6.108, 2.088, 15.956], [1.153, 6.663, 20.717], [1.769, 8.884, 14.126], [0.324, 0.22, 12.322], [4.568, 5.144, 16.809], [2.595, 6.439, 15.228], [2.653, 4.673, 16.136], [10.09, 2.629, 16.878], [5.965, 9.93, 15.276], [8.911, 10.29, 14.377], [1.166, 7.544, 15.96], [5.835, 8.907, 18.332], [6.101, 3.918, 16.491], [6.159, 7.315, 15.009]]}, "run_times": ["melt and quench of 2 cells with the learned potential PET-MAD, 64 runs (172 atoms): 2,526 to 6,703 s each on 4 vCPUs (AMD EPYC, Intel Xeon).", "r²SCAN relaxation, 128 runs (172 atoms): 105 to 1,336 s each on 16 vCPUs (AMD EPYC, Intel Xeon).", "HSE06 single point, 4 runs (172 atoms): 536 to 884 s each on 16 vCPUs (AMD EPYC)."]}